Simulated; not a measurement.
{"formula": "Cu7P", "space_group": "Fm-3m", "property": "plasma frequency and Fermi velocity", "method": {"name": "r²SCAN", "program": "The DFT code and BoltzTraP2 26.3.1", "known_error": "In our tests on 28 metals, its plasma frequencies missed the measured ones by 13% in the median and were mostly too high, most of all in the magnets Fe and FeSn, at 1.7 and 2.6 times the measured."}, "notes": ["BoltzTraP2 interpolated the bands from 84 irreducible k-points. The sums over the Fermi surface are at 300 K, without spin–orbit coupling. The plasma frequency is Drude's, unscreened. All electrons are taken to have one mean free path λ, which isn't calculated. Correlations that make electrons heavier are left out."], "values": {"plasma_frequency_eV": 5.41, "rms_fermi_velocity_1e5_m_per_s": 7.09, "resistivity_times_mean_free_path_1e-16_ohm_m2": 12.5}, "structure": {"cell": {"a": 7.185}, "sites": [["Cu", "4a", 0, 0, 0], ["Cu", "24d", 0, 0.25, 0.25], ["P", "4b", 0.5, 0.5, 0.5]], "relaxed_in": "r²SCAN", "starting_structure": "a calculated one from the Alexandria database"}, "ground_state": {"method": "r²SCAN", "program": "dft", "energy_above_hull_meV_per_atom": 74, "magnetic_order": "none"}, "notes_on_the_results": {"notes": ["On their own k-mesh, these sums have 0.26 states per eV and atom at the Fermi level."]}, "run_times": {"this_property": ["r²SCAN single point with band energies, 2 runs (8 atoms, 8×8×8 k-mesh): 8 s (bands at 35 k-points) and 10 s (bands at 84 k-points) on 4 vCPUs (AMD EPYC).", "r²SCAN single point with band energies (8 atoms, 8×8×8 k-mesh, bands at 320 k-points): 10 s on 16 vCPUs (AMD EPYC).", "BoltzTraP2, band interpolation and Boltzmann transport, 2 runs (8 atoms, 5 bands): 10 s (35 irreducible k-points) and 11 s (84 irreducible k-points) on 4 vCPUs (AMD EPYC).", "Together these used 5.3 vCPU-minutes."]}}